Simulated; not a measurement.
{"formula": "V4WMn3", "space_group": "P4/mmm", "property": "altermagnetism and spin splitting", "method": {"name": "r²SCAN", "program": "dft", "known_error": "Its classing of a given order agreed with a second analysis for all 137 antiferromagnets in our tests, so it is as sure as the calculated order and structure."}, "notes": ["The values leave out spin–orbit coupling.", "The remaining notes are on the crystal's structure and ground state.", "r²SCAN can give a metal moments that are too large, or that the real one lacks, and can choose the wrong order.", "r²SCAN's large moments on V made several metals' volumes over 5% too large in our tests."], "structure": {"cell": {"a": 3.01, "c": 11.98}, "sites": [["V", "2g", 0, 0, 0.1286], ["V", "2g", 0, 0, 0.3761], ["W", "1c", 0.5, 0.5, 0], ["Mn", "1d", 0.5, 0.5, 0.5], ["Mn", "2h", 0.5, 0.5, 0.2552]], "relaxed_in": "r²SCAN", "starting_structure": "a calculated one from the Alexandria database"}, "values": {"is_altermagnet": false, "largest_spin_moment_within_a_sphere_μB": 2.74}, "ground_state": {"method": "r²SCAN", "program": "dft", "energy_above_hull_meV_per_atom": 23, "magnetic_order": "antiferromagnetic"}, "notes_on_the_results": {"notes": ["In the calculated order, spins are opposed in all of the Mn2–V2 pairs at 2.57 Å and in all of the Mn1–V2 pairs at 2.60 Å. An element's sites are numbered as they come in the structure. The real crystal's pattern can be another.", "It isn't an altermagnet, since a translation takes one spin's atoms to the other's, which makes the two spins' bands the same at every k-point. None of the orders that were searched is one."]}}